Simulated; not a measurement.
{"formula": "Y2Te3", "space_group": "P-1", "property": "refractive index and optical absorption", "method": {"name": "r²SCAN+rVV10 by independent particles, moved to HSE06's gap, without excitons, local fields, phonons or spin–orbit coupling", "program": "dft", "known_error": "In our tests on 54 crystals with direct gaps over 1.2 eV, it missed the refractive index measured below the gap by 3% on average, while Abbe numbers were about a quarter too high, and absorption near the edge was often only half the measured."}, "notes": ["If p, d or f levels of Te form a band edge, spin–orbit coupling mixes them, which can brighten a weak or forbidden transition, though not one that parity forbids.", "The onsets share the error of HSE06's gap. In our tests on 150 semiconductors to which it gave 1 to 4 eV, HSE06 missed the measured gap by 0.3 eV on average, and was up to about 1 eV too narrow in ionic ones.", "The remaining notes are on the crystal's structure and ground state.", "Without spin–orbit coupling, a narrow gap in r²SCAN+rVV10 of a compound of Sb, Te, Hg or Tl can be too wide as well as too narrow.", "With spin–orbit coupling a gap in r²SCAN+rVV10 is usually too narrow, so it needn't be nearer the real one than the gap without."], "caution": "Some of these results are doubtful; see the notes after them.", "structure": {"cell": {"a": 7.527, "b": 7.528, "c": 14.47, "alpha": 94.94, "beta": 94.99, "gamma": 120.01}, "sites": [["Y", "1a", 0, 0, 0], ["Y", "1h", 0.5, 0.5, 0.5], ["Y", "2i", 0.0817, 0.7481, 0.2449], ["Y", "2i", 0.1711, 0.8378, 0.5135], ["Y", "2i", 0.332, 0.6659, 0], ["Te", "2i", 0.0416, 0.3741, 0.126], ["Te", "2i", 0.1341, 0.1195, 0.3754], ["Te", "2i", 0.2027, 0.5269, 0.6246], ["Te", "2i", 0.2924, 0.2916, 0.8754], ["Te", "2i", 0.3757, 0.0421, 0.1245], ["Te", "2i", 0.4441, 0.7832, 0.3754]], "relaxed_in": "r²SCAN+rVV10", "starting_structure": "a guess, made by putting other elements into another crystal's structure, and relaxing or resizing it with learned potentials"}, "values": {"refractive_index_at_long_wavelengths": 2.83, "electronic_permittivity": 7.99, "refractive_index_at_589_nm": 3.54, "refractive_index_at_589_nm_by_polarisation": {"at 43° from b": 3.48, "nearly perpendicular to the bc plane": 3.54, "at 39° from c": 3.6}, "birefringence_at_long_wavelengths": 0.051, "birefringence_at_589_nm": 0.115, "abbe_number": null, "onset_of_direct_absorption_at_1_per_μm_eV": 2.12, "onset_above_band_gap_eV": 0.74, "onset_of_direct_absorption_at_10_per_μm_eV": 2.36, "direct_absorption_at_589_nm_per_μm": 0.72, "efficiency_of_an_ideal_solar_cell_0.5_μm_thick_by_direct_absorption_percent": 11.8}, "ground_state": {"method": "r²SCAN+rVV10", "program": "dft", "energy_above_hull_meV_per_atom": 11, "magnetic_order": "none"}, "notes_on_the_results": {"notes": ["Every transition is moved up by 0.37 eV, which makes the least direct gap 2.09 eV, as in HSE06. The band gap in HSE06 is 1.38 eV, and without phonons nothing is absorbed between the two.", "The transition across r²SCAN+rVV10's least direct gap, at Γ, is weak: its Kane energy 2|p|²/m is 0.97 eV, as a mean over polarisations. That is summed over the 2 transitions within about 0.03 eV of the lowest. The first transition at that point whose mean Kane energy is 1 eV or more lies 0.08 eV higher.", "The polarisations' onsets lie close together: their spread, from where one reaches 1 per μm to where all do, is 0.07 eV.", "Up to 9 eV, the mean ε₂, smoothed by 0.1 eV, has peaks of 11 at 3.0 eV and 8.4 at 5.7 eV.", "Light of 589 nm lies above the direct gap, so the index there is the real part of a complex one, which we haven't tested and which can change fast with the wavelength. The mean index rises by 0.7454 from 656 to 486 nm, for an Abbe number of 3.4, which doesn't count, since the crystal absorbs at or near those wavelengths.", "Sunlight (AM1.5G) offers 33.7 mA/cm² above the band gap of 1.38 eV, of which a film 500 nm thick on a mirror, with no reflection at its front, absorbs 12.2 by direct transitions. With only the radiative loss of a perfect absorber with that gap, a film's efficiency would be 11.8%. With so indirect a gap a real film also absorbs with a phonon's help, as silicon does, and could be far more efficient.", "Spin–orbit coupling, which is left out, narrows the least direct gap by 0.31 eV, and may move the onsets by as much. The absorption at 589 nm could then be much stronger. A solar cell's efficiency could be far from this one.", "The remaining notes are on the crystal's structure and ground state.", "The crystal lies 11 meV per atom above another structure of this formula, one from the Materials Project in space group Fddd.", "The ground state's band edges weren't searched for again with spin–orbit coupling, so its gap with that may be too wide."]}, "run_times": {"this_property": ["HSE06 single point with band energies (20 atoms, 18 k-points, bands at 7 k-points): 31 s on 32 vCPUs (Intel Xeon).", "r²SCAN+rVV10 single point with independent-particle optics (20 atoms, 32 k-points, 16-point k-mesh for the optics, 299 bands, k·p interpolation between the k-points): 3.7 min on 16 vCPUs (Intel Xeon).", "r²SCAN+rVV10 single point with independent-particle optics (20 atoms, 32 k-points, 1 k-point for the optics, 81 empty bands): 62 s on 16 vCPUs (Intel Xeon).", "Together these used 92 vCPU-minutes."]}}